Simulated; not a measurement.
{"formula": "LiHgSnI3", "space_group": "P2_1/m", "property": "relaxed structure and formation energy", "method": {"name": "r²SCAN+rVV10", "program": "our DFT code", "known_error": "On layered crystals in our tests, it missed measured formation enthalpies by 0.08 eV per atom and volumes by 1.9% on average. Its competing phases and elements may have used any of our builds. Put on one zero, their energies agreed within 0.13 meV per atom in nine of ten, but about one magnetic run in fifty ended in another state."}, "notes": ["The values with spin–orbit coupling rest on a further run, with no atom moved. All the others leave it out. In our tests on six compounds, our DFT code and VASP differed by 0.01 eV per atom on average in the coupling's effect on the formation energy.", "The hull is built from a list of measured and predicted phases of these elements, in the same method. Most of those were relaxed by a learned potential and then loosely by DFT, which in a few left the potential's cell as it was.", "A label such as I1 counts that element's sites, in the structure's order.", "Our list of phases has no other structure of this formula, so none was compared.", "The gap of a halide in r²SCAN+rVV10 is typically 25 to 35% too narrow, by our tests.", "With spin–orbit coupling a gap in r²SCAN+rVV10 is usually too narrow, so it needn't be nearer the real one than the gap without."], "caution": "Some of these results are doubtful; see the notes after them.", "structure": {"cell": {"a": 9.629, "b": 4.484, "c": 10.613, "beta": 100.2}, "sites": [["Li", "2e", 0.0418, 0.25, 0.1344], ["Hg", "2e", 0.1671, 0.25, 0.7744], ["Sn", "2e", 0.6649, 0.25, 0.6303], ["I", "2e", 0.12, 0.25, 0.4035], ["I", "2e", 0.5657, 0.25, 0.33], ["I", "2e", 0.8021, 0.25, 0.9294]], "relaxed_in": "r²SCAN+rVV10", "before_relaxation": {"source": "a calculated one from the Alexandria database", "space_group": "P2_1/m", "cell": {"a": 10.744, "b": 4.585, "c": 11.554, "beta": 110.55}, "sites": [["Li", "2e", 0.0721, 0.25, 0.1123], ["Hg", "2e", 0.2092, 0.25, 0.7629], ["Sn", "2e", 0.6704, 0.25, 0.6361], ["I", "2e", 0.1251, 0.25, 0.3657], ["I", "2e", 0.5389, 0.25, 0.347], ["I", "2e", 0.8103, 0.25, 0.9421]]}}, "values": {"formation_energy_eV_per_atom": -0.634, "energy_above_hull_meV_per_atom": 82, "cohesive_energy_eV_per_atom": 2.33, "band_gap_eV": 2.18, "gap_is_direct": false, "least_direct_gap_eV": 2.21, "density_g_per_cm3": 5.21, "volume_Å3_per_atom": 37.58, "magnetic_order": "none", "formation_energy_with_spin_orbit_eV_per_atom": -0.606, "band_gap_with_spin_orbit_eV": 2.05, "least_direct_gap_with_spin_orbit_eV": 2.07, "dimensions_of_bonding": 2, "is_polar": false, "nearest_neighbours_Å": {"Li–I": 2.82, "Sn–I": 3.12, "Li–Hg": 3.27}, "neighbours": {"Li": "4 I (1 at 2.82, 2 at 2.85 and 1 at 2.88 Å) and 2 Hg at 3.27 Å [LiI₄, with angles of 101, 102, 104 and 143°]", "Hg": "2 Li at 3.27 Å (87° apart)", "Sn": "6 I at 3.12 to 3.23 Å [SnI₆ octahedron]", "I1": "1 Li at 2.82 Å and 2 Sn at 3.12 Å", "I2": "3 Sn (1 at 3.16 and 2 at 3.23 Å)", "I3": "3 Li (2 at 2.85 and 1 at 2.88 Å) and 1 Sn at 3.21 Å"}, "shortest_distances_of_other_pairs_Å": {"Li–Li": 3.61}, "lowest_mixture_of_other_formulas": [{"formula": "SnI2", "space_group": "P3m1", "share_of_atoms": 0.5, "formation_energy_eV_per_atom": -0.523, "structure_is_by_analogy": true}, {"formula": "LiI", "space_group": "Fm-3m", "share_of_atoms": 0.333, "formation_energy_eV_per_atom": -1.365, "structure_is_from": "the Materials Project"}, {"formula": "Hg", "share_of_atoms": 0.167}], "energy_above_that_mixture_meV_per_atom": 82}, "notes_on_the_results": {"notes": ["DFT reaches this structure both by itself and after a learned potential has taken the relaxation's first steps. No distortion of lower symmetry was looked for, except any that an order of spins or orbitals brings, so the crystal may be unstable against one.", "The crystal's relaxation moved far from the starting structure.", "Through its 4 I, Li shares edges with 2 Li and 2 Sn, and corners with 2 Li (Li–I–Li 104°) and 1 Sn. Through its 6 I, Sn shares edges with 2 Li and 4 Sn, and a corner with 1 Li. That count leaves out Hg.", "The strongest bonds, judged by their lengths, form layers, and the shortest contact between those is Hg–I at 3.73 Å.", "The formation energy is relative to bcc Li, solid Hg, grey Sn and solid I₂.", "No moments survive from a start with parallel spins.", "The band gap is indirect, from Γ to a point near k = (0.24, 0, 0.07). At their nearest, the two edges' k-points lie 0.17 Å⁻¹ apart. The least direct gap lies at a point near k = (0.12, 0, −0.16). Here k is in the reciprocal axes of the conventional cell."]}, "run_times": {"relaxation_and_ground_state": ["The learned potential PET-MAD, first guess at the structure, which DFT may not use (12 atoms): 14 s on 4 vCPUs (Intel Xeon).", "Our DFT code, r²SCAN+rVV10 single point, 3 runs (12 atoms): from 19 s (16 k-points) to 42 s (24 k-points, spin-polarised) on 4 vCPUs (Intel Xeon), summing to 1.7 min.", "Our DFT code, r²SCAN+rVV10 relaxation, 5 runs (12 atoms): from 9 s (24 k-points, 2 steps) to 28 s (24 k-points, 10 steps) on 16 vCPUs (Intel Xeon), summing to 86 s.", "Our DFT code, r²SCAN+rVV10 single point with band energies, 4 runs (12 atoms, 24 k-points): from 6 s (bands at 58 k-points) to 11 s (bands at 39 k-points) on 16 vCPUs, summing to 37 s.", "Our DFT code, r²SCAN+rVV10+SOC single point with band energies, 2 runs (12 atoms, 16 k-points): 30 s (bands at 16 k-points) and 30 s (with a search for the band edges over many further k-points) on 16 vCPUs (Intel Xeon).", "Together these used 56 vCPU-minutes."]}}